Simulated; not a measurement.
{"formula": "KLa2GaO5", "space_group": "I4/mcm", "property": "relaxed structure and formation energy", "method": {"name": "r²SCAN", "program": "dft", "known_error": "On oxides and halides in our tests, it missed measured formation enthalpies by 0.07 eV per atom and volumes by 1% on average. Its competing phases and elements may have used any of our builds. Put on one zero, their energies agreed within 0.13 meV per atom in nine of ten, but about one magnetic run in fifty ended in another state."}, "notes": ["A learned potential took the relaxation's first steps, and DFT finished it. No distortion of lower symmetry was looked for, except any that an order of spins or orbitals brings, so the crystal may be unstable against one.", "The hull is built from a list of measured and predicted phases of these elements, in the same method. Most of those were relaxed by a learned potential and then loosely by DFT, which in a few left the potential's cell as it was.", "A label such as O1 counts that element's sites, in the structure's order.", "The formation energy is relative to bcc K, double hcp La, α-Ga and O₂ molecules.", "Our list of phases has no other structure of this formula, so none was compared.", "The gap in r²SCAN is typically 20 to 30% too narrow, by our tests."], "structure": {"cell": {"a": 6.954, "c": 11.285}, "sites": [["K", "4a", 0, 0, 0.25], ["La", "8h", 0.1828, 0.6828, 0], ["Ga", "4b", 0, 0.5, 0.25], ["O", "4c", 0, 0, 0], ["O", "16l", 0.1357, 0.6357, 0.3635]], "relaxed_in": "r²SCAN", "before_relaxation": {"source": "a calculated one from the Alexandria database", "space_group": "I4/mcm", "cell": {"a": 6.991, "c": 11.404}, "sites": [["K", "4a", 0, 0, 0.25], ["La", "8h", 0.1844, 0.6844, 0], ["Ga", "4b", 0, 0.5, 0.25], ["O", "4c", 0, 0, 0], ["O", "16l", 0.136, 0.636, 0.3644]]}}, "values": {"formation_energy_eV_per_atom": -2.918, "energy_above_hull_meV_per_atom": 37, "cohesive_energy_eV_per_atom": 5.78, "band_gap_eV": 4.07, "gap_is_direct": true, "least_direct_gap_eV": 4.07, "density_g_per_cm3": 5.68, "volume_Å3_per_atom": 15.16, "magnetic_order": "none", "dimensions_of_bonding": 3, "is_polar": false, "nearest_neighbours_Å": {"Ga–O": 1.85, "La–O": 2.36, "K–O": 2.82}, "neighbours": {"K": "10 O (2 at 2.82 and 8 at 2.99 Å)", "La": "8 O (2 at 2.36, 2 at 2.55 and 4 at 2.72 Å)", "Ga": "4 O at 1.85 Å [GaO₄ tetrahedron, angles 92 to 119°]", "O1": "4 La at 2.55 Å and 2 K at 2.82 Å", "O2": "1 Ga at 1.85 Å, 3 La (1 at 2.36 and 2 at 2.72 Å) and 2 K at 2.99 Å"}, "shortest_distances_of_other_pairs_Å": {"La–Ga": 3.35, "K–Ga": 3.48, "La–La": 3.6, "K–La": 3.8}, "lowest_mixture_of_other_formulas": [{"formula": "La2O3", "space_group": "P-3m1", "share_of_atoms": 0.556, "formation_energy_eV_per_atom": -3.683, "structure_is_from": "the Materials Project"}, {"formula": "KGaO2", "space_group": "Pbca", "share_of_atoms": 0.444, "formation_energy_eV_per_atom": -2.046, "structure_is_from": "the Materials Project"}], "energy_above_that_mixture_meV_per_atom": 37}, "notes_on_the_results": {"notes": ["Through its 8 O, La shares faces with 5 La, edges with 2 Ga, and corners with 2 La and 2 Ga. Through its 4 O, Ga shares edges with 4 La, and corners with 4 La. That count leaves out K.", "No moments survive from a start with parallel spins.", "The band gap is direct, at the zone-boundary point k = (0, 0, 1). Here k is in the reciprocal axes of the conventional cell."]}, "run_times": {"relaxation_and_ground_state": ["The learned potential PET-MAD, first guess at the structure, which DFT may not use (18 atoms): 18 s on 4 vCPUs (Intel Xeon).", "r²SCAN single point, 2 runs (18 atoms): 23 s (32 k-points, spin-polarised) and 23 s (144 k-points) on 4 vCPUs (Intel Xeon).", "r²SCAN relaxation (18 atoms, 32 k-points, 5 steps): 23 s on 4 vCPUs (Intel Xeon).", "r²SCAN single point with band energies, 3 runs (18 atoms, 32 k-points): from 16 s (bands at 5 k-points) to 31 s (bands at 42 k-points) on 4 vCPUs (Intel Xeon), summing to 66 s.", "Together these used 10 vCPU-minutes."]}}